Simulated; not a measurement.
{"formula": "Ga7BN8", "space_group": "Cm", "property": "dielectric response", "method": {"name": "r²SCAN perturbation theory, at 0 K", "program": "dft", "known_error": "In our tests against measurements, in r²SCAN, electronic permittivities of main-group and closed-shell compounds were typically 4% too high (65 crystals), and static ones under 20 were 4% off (85, mostly measured at room temperature)."}, "notes": ["The indices and the reflectance, at normal incidence, hold well below the gap and above the vibrations, and the polarisability is by Clausius and Mossotti's relation. A single permittivity is a mean over directions, and the single index and the reflectance follow from the mean electronic permittivity. The principal indices are listed lowest first, and the birefringence is their spread.", "Tensors have x along a and y in the plane of a and b, and a Born tensor is that of the atom at its site's listed position, with a row for each direction of the field. An element's sites are numbered in the structure's order.", "The listed frequencies are harmonic, at Γ and transverse, with each degenerate set given once. Stability away from Γ wasn't calculated.", "The static permittivity is for a cell that keeps its shape, so it leaves out any part from a piezoelectric strain.", "The remaining notes are on the crystal's structure and ground state.", "The gap in r²SCAN is typically 20 to 30% too narrow, by our tests."], "caution": "Some of these results are doubtful; see the notes after them.", "values": {"static_permittivity": 10.5, "electronic_permittivity": 5.44, "ionic_permittivity": 5.06, "refractive_index": 2.33, "principal_refractive_indices": [2.32, 2.326, 2.351], "birefringence": 0.031, "reflectance_below_the_gap": 0.16, "electronic_polarisability_Å3_per_formula_unit": 24.1, "static_permittivity_tensor": [[10.7, 0, -0.1], [0, 10.6, 0], [-0.1, 0, 10.2]], "electronic_permittivity_tensor": [[5.52, 0, 0.01], [0, 5.41, 0], [0.01, 0, 5.38]], "born_charges_e": [{"site": "Ga1", "mean": 2.63, "tensor": [[2.69, 0, 0.18], [0, 2.61, 0], [0.04, 0, 2.59]]}, {"site": "Ga2", "mean": 2.61, "tensor": [[2.64, 0, 0.07], [0, 2.69, 0], [0.09, 0, 2.51]]}, {"site": "Ga3", "mean": 2.66, "tensor": [[2.81, 0, 0.01], [0, 2.62, 0], [-0.09, 0, 2.55]]}, {"site": "Ga4", "mean": 2.64, "tensor": [[2.74, -0.13, -0.09], [-0.11, 2.56, 0.02], [0.04, 0.02, 2.62]]}, {"site": "Ga5", "mean": 2.69, "tensor": [[2.82, -0.06, -0.03], [-0.08, 2.56, -0.07], [-0.04, -0.06, 2.67]]}, {"site": "B", "mean": 2.48, "tensor": [[2.47, 0, -0.05], [0, 2.51, 0], [-0.01, 0, 2.46]]}, {"site": "N1", "mean": -2.67, "tensor": [[-2.72, 0, 0.02], [0, -2.63, 0], [-0.01, 0, -2.65]]}, {"site": "N2", "mean": -2.61, "tensor": [[-3.16, 0, 0.03], [0, -2.34, 0], [-0.05, 0, -2.33]]}, {"site": "N3", "mean": -2.62, "tensor": [[-2.57, 0, -0.22], [0, -2.32, 0], [-0.25, 0, -2.97]]}, {"site": "N4", "mean": -2.66, "tensor": [[-2.77, 0, 0.05], [0, -2.63, 0], [0.04, 0, -2.57]]}, {"site": "N5", "mean": -2.57, "tensor": [[-2.49, 0.21, 0.09], [0.21, -2.78, -0.28], [0.13, -0.25, -2.45]]}, {"site": "N6", "mean": -2.67, "tensor": [[-2.77, -0.02, -0.03], [-0.08, -2.6, 0.01], [-0.01, 0.01, -2.64]]}], "infrared_active_frequencies_cm-1": [144, 148, 149, 170, 171, 172, 175, 176, 184, 187, 220, 234, 247, 276, 326, 346, 355, 361, 444, 455, 470, 471, 504, 555, 571, 574, 592, 601, 605, 615, 617, 626, 631, 662, 670, 676, 683, 706, 713, 716, 716, 740, 750, 761, 770], "permittivity_that_each_adds": [0.0, 0.0, 0.0, 0.01, 0.0, 0.0, 0.02, 0.03, 0.0, 0.0, 0.0, 0.0, 0.0, 0.01, 0.01, 0.0, 0.04, 0.0, 0.71, 0.75, 0.87, 0.16, 0.06, 0.0, 0.01, 0.02, 0.05, 0.02, 0.41, 0.52, 0.11, 0.01, 0.44, 0.0, 0.09, 0.17, 0.19, 0.13, 0.02, 0.09, 0.02, 0.0, 0.0, 0.02, 0.03], "other_optical_frequencies_cm-1": [], "highest_polar_longitudinal_frequency_cm-1": 836}, "structure": {"cell": {"a": 10.127, "b": 6.215, "c": 7.377, "beta": 133.1}, "sites": [["Ga", "2a", 0, 0, 0], ["Ga", "2a", 0.0972, 0, 0.6761], ["Ga", "2a", 0.5184, 0, 0.0025], ["Ga", "4b", 0.2661, 0.2506, 0.5136], ["Ga", "4b", 0.3446, 0.2446, 0.1737], ["B", "2a", 0.5934, 0, 0.6744], ["N", "2a", 0.3287, 0, 0.0038], ["N", "2a", 0.4301, 0, 0.6711], ["N", "2a", 0.792, 0, 0.9683], ["N", "2a", 0.9101, 0, 0.6752], ["N", "4b", 0.0777, 0.2775, 0.5267], ["N", "4b", 0.1548, 0.2452, 0.1754]], "relaxed_in": "r²SCAN", "starting_structure": "an ordered model of a disordered alloy, made by putting other elements into a structure from the Materials Project or the Crystallography Open Database and relaxing it with the learned potential PET-OMat"}, "ground_state": {"method": "r²SCAN", "program": "dft", "energy_above_hull_meV_per_atom": 136, "magnetic_order": "none"}, "notes_on_the_results": {"notes": ["The k-mesh may be coarse for the vibrations. It wasn't refined further, since a small error in their forces would change the static permittivity by under 4%.", "Of the 5.06 that the ions add to the mean permittivity, 0.87 comes from the vibration at 470 cm⁻¹ (kinetic energy 68% N, 21% Ga and 11% B), 0.75 from that at 455 cm⁻¹ (75% N and 19% Ga) and 0.71 from that at 444 cm⁻¹ (83% N and 12% Ga). The polar vibrations' mean frequency, weighted by what each adds and taken over inverse squares, is 521 cm⁻¹. That leaves out those under 326 cm⁻¹, which together add only 0.09.", "The lowest optical vibration's kinetic energy is 90% Ga and 10% N, and the highest one's 70% N and 28% B."]}, "run_times": {"this_property": ["r²SCAN DFPT Γ-point phonons, permittivity and Born charges with their ground state (16 atoms, 100 k-points, 100-point k-mesh for the density and further k-points of its own for the field's response): 64 s on 16 vCPUs (AMD EPYC)."]}}